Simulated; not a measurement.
{"material": "amorphous SiO₂/largely crystalline HfO₂ with an oxide layer of 75% Mo and 25% Ba", "family": "dipole layers between amorphous silica and largely crystalline hafnia", "design": {"dopant": "Mo", "codopant": "Ba", "share": 25}, "added_cations_1e14_per_cm2": {"Ba": 1.81, "Mo": 5.44}, "method": "Learned potentials made this structure. NEP89 quenched the two films, and PET-MAD relaxed them, and then, with every mass set to 25 u, melted the middle of the stack at 5000 K, held it at 3200 K for 4.5 ps, cooled it to 1400 K in 9 ps and then to 100 K, and relaxed it. r²SCAN at 500 eV (PAW, Γ point, dipole correction) then relaxed it for up to 12 steps, towards 0.12 eV/Å. Atoms tagged 0 stayed where the potentials put them, and those tagged 2 moved as one body. The undoped stacks' and crystalline oxides' values were calculated beforehand in the DFT code, with the same PAW files. A threshold shift is the vacuum step of a blank, which is the same stack with a layer of HfO₂, less this stack's.", "check_against_measurements": "This method missed its check: for six elements, differences between mean shifts were 0.32 V off, where 0.25 was allowed and predicting no change gives 0.44. That supports a large change's direction, and not its size. The other quantities are unchecked. No measured shift was compared for Ba. No measured shift was compared for Mo.", "limits": "There is no silicon channel, gate metal or fixed charge, and the layer was put at the interface by hand. The potentials have no explicit long-range electrostatics. PET-MAD's energies favour large dipoles more than r²SCAN's do, so it probably exaggerates differences between layers. The slab's free faces can set its gap. The melt's height is fixed by an assumed volume for each oxide, which the added thickness mostly repeats.", "note": "This is one small glass. Its step scatters from glass to glass by 0.6 to 1.2 V, depending on the layer, so only the mean of many is a prediction. A state's shares are as the DFT code divides it among the atoms, and another division would give other shares.", "zero_of_the_shifts": "The blank only adds HfO₂ to HfO₂, which should shift nothing, yet its vacuum step lies 0.26 ± 0.05 V from that of the stack with no layer, for an unknown cause. So the zero of these shifts is unsure by about that much, and those from the blank were mostly more negative than the measured ones.", "threshold_shift_of_all_cells_V": {"mean": -0.727, "standard_error": 0.089, "cells": 125, "mean_from_the_stack_with_no_layer": -0.458}, "r2SCAN": {"vacuum_step_hafnia_less_silica_eV": 1.09, "slab_gap_eV": 1.111, "highest_filled_state_shares": {"O": 0.94, "Si": 0.0, "Hf": 0.05, "Mo": 0.0, "Ba": 0.01}, "lowest_empty_state_shares": {"O": 0.37, "Si": 0.02, "Hf": 0.0, "Mo": 0.61, "Ba": 0.0}, "threshold_shift_V": -2.996, "largest_force_left_eV_per_angstrom": 0.735, "dopants": {"Ba": {"effective_coordination_number": 3.38, "oxygen_bond_angstrom": 2.568, "share_of_its_oxygens_on_Si": 0.25, "share_of_its_oxygens_on_Hf": 0.5}, "Mo": {"effective_coordination_number": 4.35, "oxygen_bond_angstrom": 1.815, "share_of_its_oxygens_on_Si": 0.18, "share_of_its_oxygens_on_Hf": 0.64}}, "Si_O_Si_bridges": 44, "oxygens_on_one_Si": 8, "O_O_bonds": 0}, "structure_from_the_learned_potentials": {"cell_angstrom": [10.5, 10.5, 31.0], "elements": "O O O O O Si O Si O O O O Si O Si O Si O Si O O O O Si O Si Si Si O Si O O O Si O Si Si O Si Si O O Si O O Si O Si O O O O O O O Si Si O O O O Si O O O O O O Si O O Si O Hf O O O O Hf Hf O O Hf O O Hf O O Hf O Hf O O O O O Hf O Hf O O O O O O O Hf O O O Hf Hf Hf O O Hf O Hf Hf O O O Hf Hf Hf O O O O O O Hf Hf Hf O O Hf O O O O O O Hf Mo O O O O Mo O O O O Ba O Mo Mo O Mo O O O O O O Ba O O O Mo O", "tags": "0001011101010110011000000001011011100000001011011100110001011111101111011222212112112211212122221211222212212112211212122211112221121112111112121111111111111111111111111111", "positions_angstrom": [[1.98, 3.914, 8.188], [7.871, 2.614, 8.306], [5.545, 5.747, 6.81], [4.734, 7.867, 10.482], [4.013, 0.08, 6.23], [1.535, 1.441, 12.248], [3.068, 4.562, 10.566], [0.782, 4.333, 13.512], [9.98, 6.447, 5.428], [8.805, 2.174, 12.914], [4.756, 4.007, 8.577], [5.44, 0.116, 11.717], [0.583, 4.335, 8.917], [6.986, 9.146, 10.376], [3.398, 8.266, 11.368], [0.914, 9.46, 9.167], [7.845, 2.907, 6.691], [1.215, 2.867, 12.916], [2.032, 0.067, 9.761], [8.814, 4.104, 6.17], [8.344, 1.584, 5.855], [6.611, 7.559, 8.487], [1.002, 4.284, 5.774], [5.262, 9.753, 6.846], [1.362, 9.98, 6.654], [8.335, 0.04, 6.378], [10.143, 5.045, 6.268], [9.209, 0.873, 12.08], [5.351, 8.254, 6.222], [6.894, 7.048, 13.189], [0.232, 0.455, 12.505], [2.798, 0.661, 8.481], [8.87, 7.914, 21.946], [6.724, 9.676, 11.927], [3.072, 1.079, 12.672], [9.176, 7.733, 6.066], [5.084, 4.227, 7.008], [10.095, 8.07, 7.363], [2.203, 3.553, 6.6], [0.196, 9.522, 7.719], [6.27, 3.27, 6.44], [4.989, 9.603, 8.433], [4.536, 1.417, 12.017], [9.394, 0.018, 7.633], [8.96, 1.197, 10.473], [4.372, 3.734, 10.114], [2.123, 1.965, 6.295], [2.006, 5.594, 11.162], [8.192, 10.169, 12.388], [7.268, 4.184, 13.416], [6.756, 10.362, 6.717], [8.835, 9.25, 5.449], [2.292, 7.151, 10.878], [3.425, 1.894, 19.86], [10.26, 2.956, 9.09], [2.582, 0.539, 6.882], [6.294, 7.138, 6.94], [2.929, 9.666, 10.709], [7.734, 7.048, 6.259], [8.347, 3.7, 10.832], [9.786, 4.595, 12.923], [8.514, 3.713, 12.508], [5.512, 4.399, 11.081], [1.673, 5.44, 12.706], [1.522, 1.35, 10.599], [10.331, 5.324, 7.871], [4.274, 2.183, 10.565], [0.666, 5.242, 10.254], [8.788, 2.608, 9.681], [6.019, 10.254, 17.574], [3.7, 4.014, 6.192], [5.758, 8.581, 9.463], [1.792, 9.704, 15.178], [1.85, 7.297, 24.044], [5.347, 0.614, 25.572], [0.099, 0.927, 23.746], [5.346, 3.421, 25.51], [10.308, 10.241, 20.401], [8.85, 2.047, 24.039], [0.885, 6.124, 16.431], [7.221, 7.293, 20.014], [1.847, 0.614, 25.567], [2.073, 6.245, 19.945], [7.335, 5.024, 18.899], [5.351, 8.674, 25.518], [5.35, 7.298, 24.049], [4.988, 10.388, 14.792], [5.201, 1.852, 21.983], [3.6, 9.962, 25.143], [1.9, 7.386, 21.906], [0.101, 9.964, 25.142], [4.841, 9.836, 20.31], [3.599, 0.928, 23.752], [8.85, 5.861, 25.569], [5.345, 5.86, 25.572], [7.103, 8.706, 23.567], [4.192, 0.318, 18.703], [0.099, 6.18, 23.75], [1.4, 0.941, 20.398], [9.259, 4.843, 20.765], [1.848, 5.86, 25.565], [3.599, 6.181, 23.749], [1.846, 3.421, 25.505], [7.099, 6.182, 23.756], [4.545, 4.831, 16.09], [3.593, 3.45, 23.555], [0.097, 4.71, 25.134], [0.868, 4.601, 15.082], [0.099, 8.701, 23.564], [2.336, 5.836, 17.874], [3.86, 3.229, 21.323], [3.595, 4.711, 25.136], [5.348, 2.046, 24.043], [1.287, 4.777, 21.359], [4.433, 1.754, 17.077], [7.1, 9.964, 25.148], [3.09, 7.852, 19.704], [1.848, 2.046, 24.036], [7.06, 8.72, 21.442], [1.852, 8.672, 25.513], [8.848, 3.422, 25.508], [0.094, 3.452, 23.551], [8.833, 6.31, 19.094], [3.619, 8.809, 14.938], [0.212, 8.611, 21.396], [7.018, 1.845, 15.809], [7.097, 3.455, 23.557], [7.099, 0.932, 23.758], [8.851, 8.673, 25.521], [5.849, 3.986, 21.002], [2.154, 0.017, 18.75], [7.097, 4.711, 25.141], [7.05, 2.048, 21.095], [3.602, 8.706, 21.399], [3.712, 5.105, 20.421], [8.854, 0.615, 25.569], [5.828, 5.724, 20.046], [7.393, 0.062, 21.167], [5.329, 7.503, 21.85], [8.395, 9.591, 15.465], [1.816, 2.292, 21.914], [3.608, 8.704, 23.562], [7.072, 2.064, 19.23], [8.85, 7.3, 24.049], [10.396, 3.657, 21.37], [9.989, 5.408, 17.682], [5.541, 6.129, 13.22], [10.13, 7.321, 15.244], [0.278, 0.581, 17.03], [8.558, 7.943, 15.805], [6.318, 8.551, 12.979], [3.865, 4.156, 13.561], [5.004, 7.59, 15.875], [7.946, 6.702, 12.066], [9.298, 7.354, 10.303], [5.515, 2.351, 12.881], [5.412, 4.296, 12.931], [1.464, 9.822, 16.987], [0.121, 7.12, 19.941], [5.675, 0.824, 16.206], [2.61, 7.05, 15.65], [2.031, 9.966, 21.596], [3.501, 8.376, 12.943], [3.47, 9.648, 16.992], [7.433, 6.962, 14.734], [0.744, 8.26, 17.357], [8.742, 2.776, 17.652], [0.182, 2.674, 19.884], [8.325, 7.65, 17.533], [8.962, 2.404, 21.931], [4.09, 6.297, 16.779], [4.954, 6.364, 18.342]]}, "structure_after_r2SCAN": {"cell_angstrom": [10.5, 10.5, 31.0], "elements": "O O O O O Si O Si O O O O Si O Si O Si O Si O O O O Si O Si Si Si O Si O O O Si O Si Si O Si Si O O Si O O Si O Si O O O O O O O Si Si O O O O Si O O O O O O Si O O Si O Hf O O O O Hf Hf O O Hf O O Hf O O Hf O Hf O O O O O Hf O Hf O O O O O O O Hf O O O Hf Hf Hf O O Hf O Hf Hf O O O Hf Hf Hf O O O O O O Hf Hf Hf O O Hf O O O O O O Hf Mo O O O O Mo O O O O Ba O Mo Mo O Mo O O O O O O Ba O O O Mo O", "tags": "0001011101010110011000000001011011100000001011011100110001011111101111011222212112112211212122221211222212212112211212122211112221121112111112121111111111111111111111111111", "positions_angstrom": [[1.98, 3.914, 8.188], [7.871, 2.614, 8.306], [5.545, 5.747, 6.81], [4.747, 7.831, 10.407], [4.013, 0.08, 6.23], [1.496, 1.469, 12.178], [3.076, 4.649, 10.464], [0.761, 4.369, 13.346], [9.98, 6.447, 5.428], [8.774, 2.24, 12.882], [4.756, 4.007, 8.577], [5.442, 0.2, 11.759], [0.583, 4.335, 8.917], [6.964, 9.237, 10.357], [3.414, 8.244, 11.264], [0.914, 9.46, 9.167], [7.845, 2.907, 6.691], [1.121, 2.958, 12.605], [2.042, 0.053, 9.748], [8.814, 4.104, 6.17], [8.344, 1.584, 5.855], [6.611, 7.559, 8.487], [1.002, 4.284, 5.774], [5.262, 9.753, 6.846], [1.362, 9.98, 6.654], [8.335, 0.04, 6.378], [10.143, 5.045, 6.268], [9.178, 0.925, 12.089], [5.351, 8.254, 6.222], [6.879, 6.947, 12.986], [0.202, 0.5, 12.516], [2.798, 0.661, 8.481], [9.373, 7.419, 21.542], [6.703, 9.723, 11.928], [3.005, 1.099, 12.66], [9.176, 7.733, 6.066], [5.084, 4.227, 7.008], [10.095, 8.07, 7.363], [2.203, 3.553, 6.6], [0.196, 9.522, 7.719], [6.27, 3.27, 6.44], [4.989, 9.603, 8.433], [4.494, 1.479, 12.074], [9.394, 0.018, 7.633], [8.952, 1.202, 10.467], [4.438, 3.812, 10.178], [2.123, 1.965, 6.295], [2.008, 5.647, 11.08], [8.172, 10.21, 12.4], [7.193, 4.249, 13.281], [6.756, 10.362, 6.717], [8.835, 9.25, 5.449], [2.265, 7.2, 10.735], [3.865, 1.522, 19.554], [10.26, 2.956, 9.09], [2.582, 0.539, 6.882], [6.294, 7.138, 6.94], [2.977, 9.682, 10.673], [7.734, 7.048, 6.259], [8.338, 3.722, 10.78], [9.727, 4.665, 12.897], [8.453, 3.778, 12.454], [5.485, 4.418, 11.24], [1.558, 5.586, 12.597], [1.483, 1.316, 10.547], [10.331, 5.324, 7.871], [4.271, 2.248, 10.623], [0.648, 5.261, 10.224], [8.786, 2.614, 9.678], [6.444, 9.98, 17.237], [3.7, 4.014, 6.192], [5.783, 8.59, 9.452], [2.169, 9.418, 14.981], [2.364, 6.838, 23.71], [5.862, 0.155, 25.237], [0.614, 0.468, 23.411], [5.861, 2.962, 25.175], [10.755, 9.822, 20.127], [9.365, 1.588, 23.705], [1.25, 5.927, 16.249], [7.605, 6.907, 19.618], [2.362, 0.155, 25.232], [2.598, 5.795, 19.644], [7.911, 4.576, 18.698], [5.866, 8.215, 25.184], [5.865, 6.839, 23.714], [5.308, 10.21, 14.548], [5.684, 1.428, 21.638], [4.115, 9.504, 24.809], [2.445, 6.931, 21.532], [0.616, 9.506, 24.807], [5.269, 9.466, 19.972], [4.114, 0.469, 23.417], [9.364, 5.403, 25.235], [5.859, 5.401, 25.237], [7.618, 8.247, 23.232], [4.66, 0.012, 18.423], [0.614, 5.721, 23.415], [1.834, 0.519, 20.129], [9.825, 4.485, 20.547], [2.362, 5.402, 25.23], [4.114, 5.722, 23.415], [2.36, 2.962, 25.17], [7.613, 5.723, 23.422], [5.033, 4.566, 15.19], [4.107, 2.992, 23.22], [0.611, 4.251, 24.8], [1.038, 4.416, 14.907], [0.614, 8.242, 23.229], [2.866, 5.422, 17.483], [4.339, 2.82, 21.031], [4.11, 4.252, 24.801], [5.863, 1.588, 23.708], [1.874, 4.306, 21.022], [4.874, 1.541, 16.827], [7.615, 9.505, 24.813], [3.838, 7.248, 19.376], [2.363, 1.587, 23.701], [7.569, 8.275, 21.12], [2.367, 8.213, 25.179], [9.362, 2.964, 25.174], [0.609, 2.993, 23.216], [9.314, 5.95, 18.927], [4.014, 8.566, 14.777], [0.731, 8.185, 21.078], [7.461, 1.596, 15.532], [7.612, 2.996, 23.222], [7.614, 0.473, 23.424], [9.366, 8.214, 25.187], [6.346, 3.613, 20.757], [2.615, -0.4, 18.502], [7.612, 4.253, 24.806], [7.536, 1.612, 20.797], [4.128, 8.256, 21.062], [4.224, 4.612, 20.007], [9.369, 0.156, 25.234], [6.273, 5.261, 19.699], [7.86, -0.383, 20.829], [5.838, 7.075, 21.535], [8.825, 9.322, 15.335], [2.297, 1.848, 21.611], [4.122, 8.246, 23.227], [7.443, 1.66, 18.936], [9.365, 6.841, 23.715], [10.922, 3.235, 21.097], [10.49, 5.077, 17.511], [5.438, 6.2, 13.157], [10.442, 7.018, 14.97], [0.691, 0.313, 16.833], [8.879, 7.642, 15.543], [6.364, 8.495, 12.884], [3.515, 4.152, 13.125], [5.391, 7.304, 15.828], [7.778, 6.604, 11.735], [9.45, 7.442, 10.411], [5.356, 2.391, 13.085], [5.209, 4.33, 13.177], [1.853, 9.54, 16.78], [0.696, 6.746, 19.597], [6.092, 0.617, 15.932], [3.053, 6.713, 15.357], [2.517, 9.495, 21.242], [3.564, 8.297, 12.818], [3.873, 9.388, 16.708], [7.668, 6.828, 14.417], [1.152, 7.943, 17.113], [9.195, 2.462, 17.418], [0.668, 2.277, 19.581], [8.748, 7.207, 17.245], [9.481, 1.968, 21.589], [4.524, 5.829, 16.356], [5.498, 5.429, 17.77]]}, "run_times": ["melt and quench of 2 cells with the learned potential PET-MAD, 64 runs (172 atoms): 2,215 to 5,011 s each on 4 vCPUs (AMD EPYC, Intel Xeon).", "r²SCAN relaxation, 128 runs (172 atoms): 112 to 2,247 s each on 16 vCPUs (AMD EPYC, Intel Xeon).", "HSE06 single point, 4 runs (172 atoms): 556 to 752 s each on 16 vCPUs (AMD EPYC, Intel Xeon)."]}